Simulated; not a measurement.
{"formula": "Ba2La2O5", "space_group": "Pnma", "property": "electronic permittivity and Born charges", "method": {"name": "HSE06 perturbation theory, with the ions held, on the structure from r²SCAN", "program": "dft", "known_error": "In our tests of HSE06 on 19 crystals without moments, the electronic permittivity was typically 2% from the measured one, and at worst 35% too low."}, "notes": ["The indices and the reflectance, at normal incidence, hold well below the gap and above the vibrations, and the polarisability is by Clausius and Mossotti's relation. A single permittivity is a mean over directions, and the single index and the reflectance follow from the mean electronic permittivity. The principal indices are listed lowest first, and the birefringence is their spread.", "Tensors have x along a and y in the plane of a and b, and a Born tensor is that of the atom at its site's listed position, with a row for each direction of the field. An element's sites are numbered in the structure's order.", "The structure's stability wasn't tested in HSE06.", "The remaining notes are on the crystal's structure and ground state.", "The gap in r²SCAN is typically 20 to 30% too narrow, by our tests."], "caution": "The crystal's structure or ground state is in some doubt; see the notes after the results.", "values": {"electronic_permittivity": 3.59, "refractive_index": 1.9, "principal_refractive_indices": [1.891, 1.894, 1.902], "birefringence": 0.01, "reflectance_below_the_gap": 0.096, "electronic_polarisability_Å3_per_formula_unit": 20.6, "electronic_permittivity_tensor": [[3.58, 0, 0], [0, 3.59, 0], [0, 0, 3.62]], "born_charges_e": [{"site": "Ba", "mean": 2.61, "tensor": [[2.56, -0.07, -0.19], [0, 2.53, -0.12], [-0.13, -0.03, 2.74]]}, {"site": "La1", "mean": 4.06, "tensor": [[4.26, -0.13, -0.05], [-0.21, 3.59, 0.05], [-0.04, -0.33, 4.33]]}, {"site": "La2", "mean": 3.73, "tensor": [[3.43, 0, -0.04], [0, 4.34, 0], [-0.26, 0, 3.43]]}, {"site": "O1", "mean": -2.49, "tensor": [[-2.86, 0, 0.66], [0, -2.11, 0], [0.66, 0, -2.5]]}, {"site": "O2", "mean": -2.6, "tensor": [[-1.99, 0.32, 0.01], [0.44, -3.44, -0.56], [0.01, -0.55, -2.36]]}, {"site": "O3", "mean": -2.67, "tensor": [[-2.99, 0.08, -0.65], [0.08, -2.0, -0.01], [-0.63, 0.01, -3.01]]}]}, "structure": {"cell": {"a": 6.579, "b": 17.229, "c": 6.58}, "sites": [["Ba", "8d", 0.0437, 0.1115, 0.4847], ["La", "4a", 0, 0, 0], ["La", "4c", 0.0596, 0.25, 0.9545], ["O", "4c", 0.4094, 0.25, 0.8643], ["O", "8d", 0.0501, 0.6396, 0.8991], ["O", "8d", 0.2044, 0.5255, 0.2956]], "relaxed_in": "r²SCAN", "starting_structure": "a calculated one from the Alexandria database"}, "ground_state": {"method": "r²SCAN", "program": "dft", "energy_above_hull_meV_per_atom": 70, "magnetic_order": "none"}, "notes_on_the_results": {"notes": ["The remaining notes are on the crystal's structure and ground state.", "Another structure of this formula, one built by analogy in space group Pbam, lies 12 meV per atom below the crystal."]}, "run_times": {"this_property": ["HSE06 single point (36 atoms, 9 k-points): 43 s on 16 vCPUs (AMD EPYC).", "HSE06 DFPT permittivity and Born charges with their ground state (36 atoms, 9 k-points): 15 min on 32 vCPUs (AMD EPYC).", "Together these used 8.3 vCPU-hours."]}}